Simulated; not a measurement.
{"series": "Films of W2CoB2 (space group Immm) with diffuse faces", "what_changes": "the face and the current's direction", "about": "These values are gathered from the members' own records, and the series may have further members that aren't given here. A pair of members is compared in the methods that have both. The methods disagree on it if two put it in opposite orders, each by more than any stated margin, and it's otherwise too close to tell if one is within that margin. Signs are counted likewise. A percentage is null where the mean size is within the margin. Agreement between methods doesn't show that they're right.", "quantities": [{"quantity": "the resistivity at 10 nm and 295 K, in µΩ cm", "methods_and_checks": ["Plane-wave PAW DFT, on perfect crystals, each at its functional's own 0 K lattice. Each film or square line is a flawless single crystal at 295 K, with the bulk's bands, and with walls that are assumed to scatter every electron diffusely. Grain boundaries, liners, surface states and confinement are left out, so the narrowest widths only show that model's limit. It's solved in the relaxation-time approximation, in which each state takes the transport time of the nearest patch of the Fermi surface in the bulk's full Boltzmann solution for scattering by phonons. A mean is over 192 evenly spread orientations, as for long grains in series. This model passed its lab check on elemental metals' films. With diffuse faces the main method differed from 16 measured rises in resistivity of thin single-crystal films, of 6 elemental metals and nearly all from one laboratory, by 39% on average (12 too low), where our limit for passing is 50%, and gave about half of the one magnet's. It differed from 12 less certain values by a factor of 1.5 on average. An earlier study of this model missed a stricter limit on more films. Lines are unchecked. No compound has a firm check. The indices count a conventional cell whose a, b and c are 3.17, 4.54 and 7.07 Å."], "members": [{"member": "(001), with the current along [100]", "r²SCAN": 22.0, "PBEsol": 21.4, "RPBE": 23.6, "r²SCAN with spin–orbit coupling": 25.0}, {"member": "(001), with the current at right angles to [100]", "r²SCAN": 16.2, "PBEsol": 16.0, "RPBE": 17.4, "r²SCAN with spin–orbit coupling": 18.5}, {"member": "(100), with the current along [010]", "r²SCAN": 17.3, "PBEsol": 17.0, "RPBE": 18.5, "r²SCAN with spin–orbit coupling": 19.6}, {"member": "(100), with the current at right angles to [010]", "r²SCAN": 32.3, "PBEsol": 30.4, "RPBE": 34.0, "r²SCAN with spin–orbit coupling": 35.0}, {"member": "(010), with the current along [100]", "r²SCAN": 24.1, "PBEsol": 23.3, "RPBE": 25.7, "r²SCAN with spin–orbit coupling": 27.0}, {"member": "(010), with the current at right angles to [100]", "r²SCAN": 33.7, "PBEsol": 31.6, "RPBE": 35.3, "r²SCAN with spin–orbit coupling": 36.6}, {"member": "(110), with the current along [1-11]", "r²SCAN": 27.4, "PBEsol": 26.1, "RPBE": 29.0, "r²SCAN with spin–orbit coupling": 30.1}, {"member": "(110), with the current at right angles to [1-11]", "r²SCAN": 24.2, "PBEsol": 23.2, "RPBE": 25.6, "r²SCAN with spin–orbit coupling": 26.8}, {"member": "(101), with the current along [11-1]", "r²SCAN": 27.2, "PBEsol": 25.9, "RPBE": 28.7, "r²SCAN with spin–orbit coupling": 30.0}, {"member": "(101), with the current at right angles to [11-1]", "r²SCAN": 20.6, "PBEsol": 20.0, "RPBE": 21.9, "r²SCAN with spin–orbit coupling": 23.1}, {"member": "(011), with the current along [100]", "r²SCAN": 23.5, "PBEsol": 22.8, "RPBE": 25.2, "r²SCAN with spin–orbit coupling": 26.5}, {"member": "(011), with the current at right angles to [100]", "r²SCAN": 28.0, "PBEsol": 26.7, "RPBE": 29.5, "r²SCAN with spin–orbit coupling": 30.7}, {"member": "(111), with the current along [1-10]", "r²SCAN": 19.0, "PBEsol": 18.7, "RPBE": 20.3, "r²SCAN with spin–orbit coupling": 21.4}, {"member": "(111), with the current at right angles to [1-10]", "r²SCAN": 31.0, "PBEsol": 29.3, "RPBE": 32.7, "r²SCAN with spin–orbit coupling": 33.9}], "agreement": {"margin": 0.2, "all methods": {"on_each_member's_sign": {"agree": 14, "disagree": 0}, "on_each_pair's_order": {"agree": 89, "disagree": 0, "too_close_to_tell": 2}}, "PBEsol against r²SCAN": {"on_each_member's_sign": {"agree": 14, "disagree": 0}, "on_each_pair's_order": {"agree": 89, "disagree": 0, "too_close_to_tell": 2}, "mean_difference": -1.01, "mean_absolute_difference_as_percent_of_the_mean_size": 4.1, "mean_absolute_difference_in_changes_between_members_as_percent_of_their_mean_size": 11.1}, "RPBE against r²SCAN": {"on_each_member's_sign": {"agree": 14, "disagree": 0}, "on_each_pair's_order": {"agree": 89, "disagree": 0, "too_close_to_tell": 2}, "mean_difference": 1.49, "mean_absolute_difference_as_percent_of_the_mean_size": 6.0, "mean_absolute_difference_in_changes_between_members_as_percent_of_their_mean_size": 3.2}, "r²SCAN with spin–orbit coupling against r²SCAN": {"on_each_member's_sign": {"agree": 14, "disagree": 0}, "on_each_pair's_order": {"agree": 89, "disagree": 0, "too_close_to_tell": 2}, "mean_difference": 2.69, "mean_absolute_difference_as_percent_of_the_mean_size": 10.9, "mean_absolute_difference_in_changes_between_members_as_percent_of_their_mean_size": 4.4}}}]}